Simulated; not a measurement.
{"formula": "Th2CoSi2", "space_group": "C2/m", "property": "orbital make-up of the electronic states", "method": {"name": "r²SCAN, with Löwdin's projections of the states", "program": "our DFT code", "known_error": "In our tests on 61 crystals, our DFT code and VASP agreed within 0.05 eV on a centre and 1 point on a share nine times in ten, but another choice of orbitals often changes a share by 10 to 60% of itself, and typically moves a centre by 0.1 eV, or by 0.3 for an early metal's d and 0.7 for a metal's p."}, "notes": ["Our DFT code projects the states on free atoms' orbitals, made orthogonal by Löwdin's method, and our own script averages over energy, so counts and shares are approximate.", "A shell's centre is the mean energy of the middle 80% of its filled states, over all its element's atoms, and its marks are the means around their 10% and 90% points. Its count includes its share of the bonds, so a formally empty shell has one too.", "Energies are from the Fermi level, and states are counted down to −12 eV, or −17 for Th 6d and Si 3p. A shell may have gaps between its marks, so its centre is a mean and needn't be a level. Weight in a distant band can pull a mark far out, and the centre too.", "Densities of states are of both spins, and are converged to about 5%, except beside narrow peaks and in dips. Those at the Fermi level are averaged over about 0.1 eV, so beside a steep edge they take in its tail.", "The rest of the states lies in shells that aren't named, such as most elements' outer s, or in no orbital, as between the atoms. Most metals' empty p shells aren't projected on, so their neighbours' counts and shares take in part of that weight.", "The d shell of Th is wide enough to take in part of the neighbours' states, so its weight in the filled states and at the Fermi level can be too high.", "The f shell of Th is empty in the free atom, so its count is mixed in from other states, and its weight in the filled states and at the Fermi level depends much on the projection.", "These states are calculated without spin–orbit coupling, which would split Th 5f and Th 6d.", "The remaining notes are on the crystal's structure and ground state.", "r²SCAN puts the magnetic metals Cr, Fe and Co too low in energy beside many of their compounds, so one that has been made can seem unstable, most of all where that element is among its competing phases.", "r²SCAN can give a metal moments that are too large, or that the real one lacks, and can choose the wrong order."], "caution": "The crystal's structure or ground state is in some doubt; see the notes after the results.", "structure": {"cell": {"a": 10.902, "b": 4.056, "c": 10.751, "beta": 116.84}, "sites": [["Th", "4i", 0.1069, 0, 0.3954], ["Th", "4i", 0.2913, 0, 0.8599], ["Co", "4i", 0.4504, 0, 0.1952], ["Si", "4i", 0.0348, 0, 0.9089], ["Si", "4i", 0.388, 0, 0.3779]], "relaxed_in": "r²SCAN", "starting_structure": "a calculated one from the Alexandria database"}, "values": {"filled_shells": {"Th 6d": {"electrons_per_atom": 2.9, "centre_eV": -2.34, "lower_mark_eV": -6.6, "upper_mark_eV": -0.4}, "Th 5f": {"electrons_per_atom": 0.5, "centre_eV": -1.56, "lower_mark_eV": -4.5, "upper_mark_eV": -0.3}, "Co 3d": {"electrons_per_atom": 7.9, "centre_eV": -1.79, "lower_mark_eV": -3.2, "upper_mark_eV": -0.7}, "Si 3p": {"electrons_per_atom": 2.8, "centre_eV": -2.71, "lower_mark_eV": -5.1, "upper_mark_eV": -0.8}}, "states_at_the_fermi_level_per_eV_per_atom": 0.71, "mean_states_per_eV_per_atom_in_ranges_from_the_fermi_level": {"−1.5 to 0 eV": 0.98, "−0.3 to 0 eV": 0.65, "0 to 0.3 eV": 0.67, "0 to 1.5 eV": 0.68}, "shares_at_the_fermi_level_percent": {"Th 6d": 43, "Co 3d": 22, "Si 3p": 14, "Th 5f": 11, "the rest": 9}, "states_at_the_fermi_level_per_eV_per_atom_of_its_element": {"Th 6d": 0.77, "Th 5f": 0.2, "Co 3d": 0.78, "Si 3p": 0.25}}, "ground_state": {"method": "r²SCAN", "program": "our DFT code", "energy_above_hull_meV_per_atom": 29, "magnetic_order": "antiferromagnetic", "kind_of_order_is_decided_in_this_method": false}, "notes_on_the_results": {"notes": ["Within 1.5 eV of the Fermi level the density of states, per eV and atom and averaged over about 0.1 eV, is highest (1.26) at −0.95 eV. Within 1.5 eV of the Fermi level it is lowest (0.47) at +0.90 eV.", "The remaining notes are on the crystal's structure and ground state.", "The magnetic order is undecided, since the lowest states are too close to rank with confidence."]}, "run_times": {"this_property": ["Our DFT code, r²SCAN single point with density of states (20 atoms, 324 k-points, 1,734-point k-mesh for the density of states, spin-polarised): 18 min on 16 vCPUs (Intel Xeon)."]}}